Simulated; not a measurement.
{"formula": "Ti2VFe", "space_group": "P4/mmm", "property": "electric field gradients and quadrupole couplings", "method": {"name": "r²SCAN", "program": "dft", "known_error": "In our tests on 74 crystals, none a known magnet or with a U, 83 quadrupole couplings lay typically 10% from the measured ones, but small ones can be far off, and in four salts with nearly degenerate d orbitals Fe's Mössbauer splittings were mostly 1.6 to 3 times too large."}, "notes": ["The gradients are for atoms at rest. Vzz is the tensor's principal value of largest size. A coupling is the size of eQVzz/h, for the isotope's tabulated quadrupole moment Q (Stone, IAEA, INDC(NDS)-0833, 2021).", "The gradients are those of the magnetic state, whose order, uneven filling of the orbitals or slight distortion can give a site a gradient or an asymmetry that the structure's symmetry forbids. Where it makes a site's atoms differ, the largest is given. An NQR line leaves out the hyperfine field of that order, which would split it.", "The remaining notes are on the crystal's structure and ground state.", "r²SCAN puts the magnetic metals Cr, Fe and Co too low in energy beside many of their compounds, so one that has been made can seem unstable, most of all where that element is among its competing phases.", "r²SCAN can give a metal moments that are too large, or that the real one lacks, and can choose the wrong order."], "caution": "Some of these results are doubtful; see the notes after them.", "values": {"sites": {"Ti": {"Vzz_1e21_V_per_m2": 0.4, "asymmetry": 0.0, "isotope": "49Ti", "quadrupole_coupling_size_MHz": 2.38, "highest_NQR_line_MHz": 0.51}, "V": {"Vzz_1e21_V_per_m2": 3.93, "asymmetry": 0.0, "Vzz_axis": "along c", "isotope": "51V", "quadrupole_coupling_size_MHz": 4.94, "highest_NQR_line_MHz": 1.06}, "Fe": {"Vzz_1e21_V_per_m2": -3.32, "asymmetry": 0.0}}}, "structure": {"cell": {"a": 3.03, "c": 6.236}, "sites": [["Ti", "2g", 0, 0, 0.2675], ["V", "1c", 0.5, 0.5, 0], ["Fe", "1d", 0.5, 0.5, 0.5]], "relaxed_in": "r²SCAN", "starting_structure": "a calculated one from the Alexandria database"}, "ground_state": {"method": "r²SCAN", "program": "dft", "energy_above_hull_meV_per_atom": 18, "magnetic_order": "antiferromagnetic"}, "notes_on_the_results": {"notes": ["By Löwdin's projections, V's d orbitals hold 3.92 electrons, and dxy + dx²−y² − (dxz + dyz)/2 − dz² is +0.07, with z along the axis of Vzz. These counts move charge from anions to cations, so they compare only between sites with like neighbours, and to about 0.03 electron. A positive imbalance makes Vzz more positive, but uneven p orbitals, which aren't counted, often outweigh it.", "At Ti and Fe, a coarser mesh of k-points may change the gradient by up to a quarter, or by 0.04 × 10²¹ V/m² where it is small."]}, "run_times": {"this_property": ["r²SCAN single point with electric field gradients, 2 runs (8 atoms, spin-polarised): 20 s (1,620 k-points) and 32 s (3,528 k-points) on 16 vCPUs (AMD EPYC).", "r²SCAN single point (8 atoms, 768 k-points, spin-polarised): 41 s on 4 vCPUs (AMD EPYC).", "Together these used 17 vCPU-minutes."]}}